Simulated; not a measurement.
{"material": "amorphous Si₆₃Li₂₅Na₁₂ oxide", "nominal_atomic_percent": {"Li": 10.22, "Na": 4.91, "O": 59.1, "Si": 25.77}, "how_its_cells_were_made": "The learned potential PET-MAD-S 1.6 cooled 6 melts of about 100 atoms (starting temperature 3900 to 4300 K) at 110 to 120 K/ps, with its pressure corrected to DFT's, to 45% of their starting temperature, and then to 300 K in a few ps. VASP, in r²SCAN+rVV10 without spin, then relaxed each glass's atoms and volume at 0 K. Springs kept the hot anions from pairing. So fast a quench leaves more disorder than a real glass has, and the composition may really crystallise or unmix.", "cell": "Number 6 of 6. One cell's values scatter about the glass's.", "atoms_in_the_cell": {"Li": 11, "Na": 5, "O": 60, "Si": 26}, "structure": {"method": "A learned potential's quench, last relaxed in r²SCAN+rVV10 by our DFT code.", "cubic_cell_side_angstrom": 10.929, "positions_angstrom": {"Li": [[0.34, 2.95, 3.8], [1.8, 2.99, 9.55], [1.5, 2.79, 6.62], [2.32, 8.16, 7.69], [4.62, 3.6, 10.4], [7.06, 3.35, 10.62], [0.68, 8.23, 10.08], [8.86, 7.83, 0.32], [1.68, 1.73, 2.09], [1.59, 0.61, 4.46], [9.93, 2.21, 5.93]], "Na": [[5.02, 7.38, 6.86], [3.38, 6.37, 10.48], [2.46, 10.9, 7.67], [9.82, 5.37, 9.17], [7.56, 2.26, 8.12]], "O": [[0.3, 2.76, 1.67], [6.35, 0.22, 8.08], [1.27, 8.31, 2.02], [5.79, 4.39, 0.66], [7.16, 6.14, 7.09], [10.09, 6.81, 1.89], [6.48, 8.57, 8.25], [8.21, 10.84, 0.03], [4.09, 0.0, 9.65], [4.62, 2.65, 2.8], [4.6, 2.81, 5.33], [8.88, 0.52, 2.54], [5.9, 6.25, 9.23], [1.47, 5.83, 2.62], [3.99, 8.57, 10.92], [5.59, 4.1, 7.51], [6.57, 8.35, 10.86], [5.13, 6.84, 1.54], [1.31, 1.79, 8.14], [2.29, 2.23, 3.94], [2.62, 9.21, 6.13], [0.98, 5.07, 7.8], [8.77, 2.38, 0.58], [4.84, 9.08, 4.69], [10.83, 2.98, 9.9], [5.76, 2.15, 9.81], [2.08, 9.28, 9.29], [7.13, 2.69, 3.78], [3.04, 3.97, 6.93], [1.15, 6.62, 0.02], [3.06, 7.34, 4.16], [9.68, 9.65, 4.32], [4.3, 1.72, 7.67], [6.61, 1.36, 1.57], [3.27, 4.7, 4.05], [10.61, 1.19, 4.53], [7.98, 4.69, 5.25], [7.24, 9.17, 3.7], [2.64, 9.92, 3.53], [9.59, 1.91, 7.68], [0.5, 10.8, 2.53], [7.68, 6.19, 1.29], [8.44, 7.13, 9.53], [6.33, 5.15, 3.2], [7.74, 4.25, 9.02], [9.77, 4.7, 0.46], [9.82, 5.84, 6.69], [5.72, 0.45, 3.83], [10.13, 9.04, 10.76], [8.89, 4.51, 2.89], [8.72, 9.97, 8.59], [8.43, 7.4, 5.16], [3.2, 6.54, 7.92], [7.72, 9.76, 6.21], [5.3, 9.46, 2.05], [0.15, 3.67, 5.64], [3.03, 4.35, 9.5], [10.55, 0.47, 9.75], [2.45, 10.46, 0.85], [1.2, 6.02, 5.29]], "Si": [[7.34, 9.88, 7.79], [5.29, 8.33, 0.91], [10.24, 3.13, 0.49], [6.17, 5.57, 1.61], [3.2, 8.87, 4.7], [2.62, 5.08, 8.12], [9.11, 5.54, 1.66], [5.16, 1.01, 8.92], [0.3, 5.1, 6.3], [8.37, 6.05, 6.03], [0.78, 6.84, 1.53], [6.94, 7.54, 9.47], [8.15, 1.01, 1.19], [5.76, 9.79, 3.57], [10.74, 1.74, 8.74], [3.62, 3.11, 4.03], [2.24, 5.95, 4.04], [3.1, 9.83, 10.37], [6.0, 1.81, 2.99], [8.31, 9.0, 4.89], [10.1, 0.1, 3.51], [4.44, 3.15, 6.9], [9.45, 10.25, 10.03], [6.65, 5.11, 8.3], [1.72, 9.81, 2.17], [7.54, 4.25, 3.77]]}}, "density": {"method": "The volume that VASP's r²SCAN+rVV10 gave after the learned potential's quench.", "known_error": "It was 4% from the measured density (root mean square) in 45 oxide glasses and dense films.", "g_per_cm3": 2.39}, "thermal_conductivity": {"method": "Calculated by the harmonic theory of Allen and Feldman, in r²SCAN+rVV10 without spin, by our plane-wave PAW DFT code. That relaxed the cell's atoms again at its volume, to 0.003 eV/Å, and found its force constants by perturbation theory, at 500 eV and Γ. They were interpolated to 4×4×4 wavevectors, with the long-ranged forces of the Born charges. A mode's diffusivity sums its couplings to the others by the heat flux, and we gave that sum's delta function a Gaussian's standard deviation of 1.4 meV, which is four spacings of the lower half of the modes. The modes have Bose–Einstein statistics, and the structure is frozen at every temperature. Anharmonicity, the long free paths of sound waves, any electrons' heat and a film's interfaces are left out.", "known_error": "It usually reads low, and it failed its check on films. For about 55 bulk oxide glasses at room temperature, it gave a median 0.8 of the measured value, and 0.65 to 1.1 for eight in ten. About a quarter of those were measured as diffusivities, which we multiplied by our own heat capacities. For 19 oxide and nitride films the median was 0.8 too, but that range was 0.5 to 1.6, and it predicted the changes between one laboratory's films no better than assuming none. In–Zn and In–Ga–Zn oxides read 0.45 to 0.75, and no oxide of Hf or Zr could be checked. Other temperatures are nearly unchecked, and the cold values can be much lower still, as Si₃N₄'s was at 100 K.", "at_300_k_w_per_m_k": 0.984, "along_x_y_and_z_at_300_k_w_per_m_k": [0.927, 1.11, 0.919], "by_temperature_w_per_m_k": {"100 K": 0.479, "150 K": 0.678, "200 K": 0.815, "250 K": 0.912, "300 K": 0.984, "400 K": 1.08, "500 K": 1.14, "600 K": 1.18}}, "dielectric_response": {"method": "Perturbation theory in r²SCAN+rVV10 by our DFT code, on a shifted 2×2×2 mesh, with the ions' part from the harmonic modes at Γ. One soft mode can dominate that part in a cell.", "known_error": "These weren't themselves checked against measurements. In 356 oxide cells both constants were a median 2% above those of a method in VASP, whose static constant erred by about 25% against measured oxides. That one was 1.6 to 1.8 times too high for five of nine films with much La or Zr, and only 0.4 to 0.6 of the four highest measured constants, those of Nb₂O₅, SrTa₂O₆, LaLuO₃ and a bismuth borate.", "electronic_dielectric_constant": 2.31, "static_dielectric_constant": 5.54, "mean_born_charges_e": {"Li": 1.03, "Na": 1.07, "O": -1.64, "Si": 3.14}}, "run_times": ["r²SCAN+rVV10 relaxation, perturbation theory with a field and Allen–Feldman sums in our DFT code (102 atoms): 413 s on 16 vCPUs (AMD EPYC)."]}